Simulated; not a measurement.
{"formula": "Y2CoPd", "space_group": "P4/mmm", "property": "magnetocrystalline anisotropy and orbital moments", "method": {"name": "r²SCAN with spin–orbit coupling, in the projected form, by second variation, summed by tetrahedra", "program": "dft", "known_error": "On 20 ferromagnetic metals in our tests, given their measured structures and orders, it had the measured easy direction for 16 and the anisotropy constant within a factor of two for 10, but another order can reverse its sign. r²SCAN has no unique form for spins that can tilt. On 60 random magnets with small cells, in the DFT code but with smearing, older PAW data and coarser k-meshes, the spin–orbit part in its multicollinear form, which we trust less, differed from the projected form's by a median of 21%, and had the other sign for 6. In the projected form, second variation came within 10% of self-consistent runs for 56 of the 58 of those that had both."}, "notes": ["The anisotropy is for 0 K, and includes the dipolar energy. We haven't tested the orbital moments against measurements.", "The remaining notes are on the crystal's structure and ground state.", "r²SCAN puts the magnetic metals Cr, Fe and Co too low in energy beside many of their compounds, so one that has been made can seem unstable, most of all where that element is among its competing phases.", "r²SCAN can give a metal moments that are too large, or that the real one lacks, and can choose the wrong order."], "values": {"anisotropy_constant_MJ_per_m3": -0.2, "anisotropy_energy_meV_per_magnetic_atom": -0.1, "easy_plane_at_right_angles_to": "c", "direction_is_clear_of_the_k_point_error": true, "spin_magnetisation_T": 0.12, "orbital_moments_μB": {"spins along c": {"Y": -0.006, "Co": 0.056, "Pd": -0.001}, "spins along a": {"Y": -0.005, "Co": 0.06, "Pd": 0.007}}}, "structure": {"cell": {"a": 3.456, "c": 6.86}, "sites": [["Y", "2g", 0, 0, 0.2416], ["Co", "1c", 0.5, 0.5, 0], ["Pd", "1d", 0.5, 0.5, 0.5]], "relaxed_in": "r²SCAN", "starting_structure": "a calculated one from the Alexandria database"}, "ground_state": {"method": "r²SCAN", "program": "dft", "energy_above_hull_meV_per_atom": 5, "magnetic_order": "ferromagnetic"}, "notes_on_the_results": {"notes": ["Spin–orbit coupling is added to the collinear state by second variation. In r²SCAN the spin moments within atomic spheres are Y −0.13, Co 1.55, Pd 0.04 μB.", "The spins lie in the plane at right angles to c. Along c they cost 0.103 meV per magnetic atom more, so K = −0.201 MJ/m³, to within about 0.010 from the k-points and how they are summed.", "In meV per magnetic atom, the energy along a less that along c is made of −0.095 from spin–orbit coupling in second variation with smearing, −0.002 from removing the smearing and −0.006 from the dipolar fields between the atoms (without a sample's shape). Half the change in each element's spin–orbit energy is Y +0.009, Co −0.082, Pd −0.019. That splits what two elements cause together equally between them, and would add up to the first part if second order were exact.", "Orbital moments are means over a site's atoms, projected on orthogonalised (Löwdin) atomic orbitals, in second variation, and positive where parallel to the atom's spin.", "The anisotropy field 2|K|/M would be 4.1 T, but no field, magnetic hardness or energy product is given as a value where μ₀M is under 0.2 T.", "The dipolar part is summed over the spin density of the run without spin–orbit coupling. It leaves out each atom's field on itself, taking an atom to be all the points that lie nearest to it. With touching spheres as the atoms, it would be −0.005 meV per magnetic atom, in place of −0.006.", "In its projected form, r²SCAN sees the spin density only along the direction that is being tested, so a tilt of the spins away from that direction has no exchange field.", "The finest k-mesh has 3,888 points. The directions' energies are summed on it by tetrahedra, which have no smearing but converge more slowly with the k-mesh. The density, the spin and orbital moments and the elements' shares have a Gaussian smearing of 0.1 eV. The PAW data and the cutoff, of 561 eV, are the defaults of the DFT code."]}, "run_times": {"this_property": ["r²SCAN single point (4 atoms, 486 k-points, spin-polarised): 14 s on 4 vCPUs (Intel Xeon).", "NumPy and SciPy, dipolar sum over the spin density: 2 s on 4 vCPUs (Intel Xeon).", "r²SCAN single point with force-theorem magnetic anisotropy, continued from the converged state (4 atoms, 486 k-points, 3,888-point k-mesh for the non-self-consistent bands, spin-polarised): 76 s on 4 vCPUs (Intel Xeon).", "Together these used 6.1 vCPU-minutes."]}}